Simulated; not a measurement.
{"formula": "LaPdBi", "space_group": "F-43m", "property": "point defect", "of": {"defect": "La vacancy"}, "method": {"name": "r²SCAN+rVV10 supercell at one k-point, searched from several starting structures in PBEsol, corrected for its size, and set against HSE06's band edges", "program": "VASP 6.6.1, with our DFT code for the band edges and the permittivity, and pydefect 0.10.1 for the correction"}, "notes": ["Charges from +3 to −3 were calculated, in a supercell of 48 atoms whose images lie 11.9 Å apart. There, at one mean-value k-point, away from Γ, VASP relaxed 19 defect structures with PBEsol, and then, with r²SCAN+rVV10, the best at each charge that the defect held. A relaxation stops, often at its first step in the second functional, once it is predicted to gain under 4 meV more in the first or 8 meV in the second, and that gain is counted. One that runs out of steps may have up to 50 meV left. The size correction (after Kumagai and Oba) uses a static permittivity of 21.", "The remaining notes are on the crystal's structure and ground state.", "The ground state's two gaps alone don't show whether spin–orbit coupling has inverted the bands.", "Without spin–orbit coupling, the gap in r²SCAN+rVV10 of a compound of Pb, Bi or Po can be far wider than the real one, as it is in PbTe and Bi₂Te₃.", "With spin–orbit coupling a gap in r²SCAN+rVV10 is usually too narrow, unless the bands are inverted, so it needn't be nearer the real one than the gap without."], "caution": "Some of these results are doubtful; see the notes after them.", "structure": {"cell": {"a": 6.888}, "sites": [["La", "4a", 0, 0, 0], ["Pd", "4c", 0.25, 0.25, 0.25], ["Bi", "4b", 0.5, 0.5, 0.5]], "relaxed_in": "r²SCAN+rVV10", "starting_structure": "a calculated one from the Materials Project"}, "values": {"host_band_gap_eV": 0.48, "stable_charges": [0, -1, -2, -3], "transition_levels": [{"charges": "0/-1", "above_valence_band_eV": 0.01, "below_conduction_band_eV": 0.47, "kind": "shallow acceptor"}, {"charges": "-1/-2", "above_valence_band_eV": 0.04, "below_conduction_band_eV": 0.44, "kind": "shallow acceptor"}, {"charges": "-2/-3", "above_valence_band_eV": 0.08, "below_conduction_band_eV": 0.4, "kind": "shallow acceptor"}], "formation_energy_with_fermi_level_at_valence_band_top_eV": {"0": 2.72, "-1": 2.73, "-2": 2.77, "-3": 2.85}, "formation_energy_with_fermi_level_in_mid_gap_eV": 2.13, "growth_for_these_energies": {"favours_the_defect": "most", "chemical_potentials_from_elements_at_0_K_eV": {"La": -2.67}, "in_equilibrium_with": ["solid PdBi from the Materials Project"]}, "opposite_growth": {"chemical_potentials_from_elements_at_0_K_eV": {"La": -1.26}, "in_equilibrium_with": ["solid LaBi from the Materials Project", "solid LaPd₃ from the Materials Project"], "adds_to_formation_energy_eV": 1.41}}, "ground_state": {"method": "r²SCAN+rVV10", "program": "our DFT code", "energy_above_hull_meV_per_atom": 0, "magnetic_order": "none"}, "notes_on_the_results": {"notes": ["Aligned by the mean electrostatic potential, HSE06's valence-band top lies 0.10 eV below r²SCAN+rVV10's, and its conduction-band bottom 0.02 eV above r²SCAN+rVV10's, whose gap is 0.36 eV with the supercell's settings. These values leave out spin–orbit coupling, which narrows the ground state's gap by 0.19 eV. Unless it is said below, a deep level stays put while those edges move, so its depth changes by that edge's shift.", "The level (0/−1) is shallow: no deeper state of its hole was found by a search that began in PBEsol, and a hydrogen-like model with a calculated band mass of 0.29 free-electron masses binds it by under 0.01 eV. The level (−1/−2) is shallow: no deeper state of its hole was found by a search that began in PBEsol, and a hydrogen-like model with a calculated band mass of 0.29 free-electron masses binds it by roughly 0.035 eV. The level (−2/−3) is shallow: no deeper state of its hole was found by a search that began in PBEsol, and a hydrogen-like model with a calculated band mass of 0.29 free-electron masses binds it by roughly 0.078 eV.", "At a charge of −3, its 4 nearest Pd (at first 2.98 Å away) move about 0.1 Å outwards, and its 6 nearest Bi (at first 3.44 Å away) move about 0.1 Å inwards.", "Much of the conduction-band bottom lies on La, whose 4f levels r²SCAN+rVV10 misplaces, so the defect's levels are less sure than usual. This method can miss carriers that trap themselves on low-spin Co in its oxides, so it may miss one on Pd here, and a shallow level may in truth be deep.", "With the Fermi level at the valence-band top, the formation energy is 4.68 eV at a charge of +3, 3.99 eV at +2 and 3.37 eV at +1. By these runs those charges are never stable, and in a larger cell the defect may not keep them.", "The size correction reaches 1.8 eV, so the energy at a charge of −3 is less sure."], "on_the_method": {"known_error": "This sort of defect wasn't checked systematically, but donors' levels deeper than 0.1 eV were 0.4 eV from measured ones on average, and anion vacancies' 0.6 eV; formation energies were 0.5 eV off for Schottky and Frenkel pairs, nearly all in halides, and a like calculation of neutral oxygen vacancies was 0.8 eV off."}}, "run_times": {"this_property": ["Our DFT code, r²SCAN single point, 2 runs (3 atoms): 5 s (5×5×5 k-mesh) and 5 s (8×8×8 k-mesh) on 4 vCPUs (AMD EPYC).", "Our DFT code, r²SCAN single point with band energies, 2 runs (3 atoms, 7×7×7 k-mesh): 4 s (bands at 8 k-points) and 7 s (bands at 69 k-points) on 4 vCPUs (AMD EPYC).", "Our DFT code, HSE06 single point with band energies (3 atoms, 6×6×6 k-mesh, bands at 1 k-point): 10 s on 16 vCPUs (AMD EPYC).", "Our DFT code, r²SCAN single point with band energies (3 atoms, 6×6×6 k-mesh, bands at 4 k-points): 3 s on 4 vCPUs (Intel Xeon).", "Our DFT code, r²SCAN DFPT Γ-point phonons, permittivity and Born charges with their ground state (3 atoms, 8×8×8 k-mesh, 12×12×12 k-mesh for the density and further k-points of its own for the field's response): 52 s on 4 vCPUs (Intel Xeon).", "pydefect, finite-size charge corrections, 24 runs: 2 to 3 s each on 4 vCPUs, summing to 52 s.", "Its runs, timed or not, include those on the perfect crystal, and any on an element, but not those behind its hull of competing phases."]}}